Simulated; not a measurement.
{"formula": "CaAgBiSe3", "space_group": "P2_1/m", "property": "relaxed structure and formation energy", "method": {"name": "r²SCAN+rVV10", "program": "dft"}, "notes": ["A learned potential took the relaxation's first steps, and DFT finished it. No distortion of lower symmetry was looked for, except any that an order of spins or orbitals brings, so the crystal may be unstable against one.", "The values with spin–orbit coupling rest on a further run, with no atom moved. All the others leave it out. In our tests on four compounds of Pb, formation energies lay 0.12 eV per atom below measured enthalpies on average without the coupling, and 0.03 below with it.", "The hull is built from a list of measured and predicted phases of these elements, in the same method. Most of those were relaxed by a learned potential and then loosely by DFT, which in a few left the potential's cell as it was.", "In our tests the cohesive energies of 22 transition metals missed by 0.4 eV per atom on average, and a compound carries its elements' errors in proportion.", "Without spin–orbit coupling, which lowers free atoms of Tl, Pb, Bi and Po, the cohesive energy is too high.", "A label such as Se1 counts that element's sites, in the structure's order.", "The formation energy is relative to fcc Ag, fcc Ca, rhombohedral Bi and trigonal Se.", "Our list of phases has no other structure of this formula, so none was compared.", "r²SCAN+rVV10 puts Cu's and Ag's filled d levels too high, so such a compound's gap is typically 0.6 to 1.1 eV too narrow, and can close.", "With spin–orbit coupling a gap in r²SCAN+rVV10 is usually too narrow, so it needn't be nearer the real one than the gap without."], "values": {"formation_energy_eV_per_atom": -0.919, "energy_above_hull_meV_per_atom": 80, "cohesive_energy_eV_per_atom": 3.59, "band_gap_eV": 1.32, "gap_is_direct": false, "least_direct_gap_eV": 1.39, "density_g_per_cm3": 6.44, "volume_Å3_per_atom": 25.51, "magnetic_order": "none", "formation_energy_with_spin_orbit_eV_per_atom": -0.869, "band_gap_with_spin_orbit_eV": 0.63, "least_direct_gap_with_spin_orbit_eV": 0.71, "dimensions_of_bonding": 3, "is_polar": false, "nearest_neighbours_Å": {"Ag–Se": 2.71, "Bi–Se": 2.88, "Ca–Se": 3.04}, "neighbours": {"Ag": "4 Se (3 at 2.71 and 1 at 2.83 Å), 2 Ag at 2.78 Å, 1 Ca at 3.37 Å and 2 Bi at 3.39 Å", "Ca": "7 Se at 3.04 to 3.24 Å and 1 Ag at 3.37 Å", "Bi": "6 Se (1 at 2.88, 4 at 2.95 and 1 at 3.02 Å) and 2 Ag at 3.39 Å [BiSe₆ octahedron, angles 84 to 99°]", "Se1": "1 Ag at 2.71 Å, 2 Bi at 2.95 Å and 3 Ca (2 at 3.11 and 1 at 3.24 Å)", "Se2": "3 Bi (1 at 2.88 and 2 at 2.95 Å) and 2 Ca at 3.04 Å", "Se3": "3 Ag (2 at 2.71 and 1 at 2.83 Å), 1 Bi at 3.02 Å and 2 Ca at 3.05 Å"}, "lowest_mixture_of_other_formulas": [{"formula": "AgBiSe2", "space_group": "R-3m", "share_of_atoms": 0.667, "formation_energy_eV_per_atom": -0.33, "structure_is_from": "the Materials Project"}, {"formula": "CaSe", "space_group": "Fm-3m", "share_of_atoms": 0.333, "formation_energy_eV_per_atom": -2.337, "structure_is_from": "the Materials Project"}], "energy_above_that_mixture_meV_per_atom": 80}, "structure": {"cell": {"a": 8.362, "b": 4.109, "c": 9.124, "beta": 102.5}, "sites": [["Ag", "2e", 0.0887, 0.25, 0.0831], ["Ca", "2e", 0.1868, 0.25, 0.7437], ["Bi", "2e", 0.6737, 0.25, 0.6652], ["Se", "2e", 0.0888, 0.25, 0.3798], ["Se", "2e", 0.5811, 0.25, 0.3421], ["Se", "2e", 0.7416, 0.25, 0.0039]], "relaxed_in": "r²SCAN+rVV10", "before_relaxation": {"source": "a calculated one from the Alexandria database", "space_group": "P2_1/m", "cell": {"a": 8.488, "b": 4.153, "c": 9.193, "beta": 101.65}, "sites": [["Ag", "2e", 0.0888, 0.25, 0.0856], ["Ca", "2e", 0.1817, 0.25, 0.744], ["Bi", "2e", 0.6716, 0.25, 0.6645], ["Se", "2e", 0.0924, 0.25, 0.3829], ["Se", "2e", 0.5831, 0.25, 0.3431], ["Se", "2e", 0.7455, 0.25, 0.006]]}}, "notes_on_the_results": {"notes": ["Through its 4 Se, Ag shares edges with 2 Ag, 3 Ca and 2 Bi, and corners with 2 Ag (Ag–Se–Ag 99°), 3 Ca and 1 Bi. Through its 7 Se, Ca shares faces with 2 Ca, edges with 3 Ag, 2 Ca and 4 Bi, and corners with 3 Ag and 6 Bi. Through its 6 Se, Bi shares edges with 2 Ag, 4 Ca and 4 Bi, and corners with 1 Ag and 6 Ca.", "No moments survive from a start with parallel spins.", "The band gap is indirect, from Γ to the zone-boundary point k = (0.5, 0, −0.5). The least direct gap lies at the zone-boundary point k = (0.5, 0, −0.5). Here k is in the reciprocal axes of the conventional cell."], "on_the_method": {"known_error": "On compounds with a large volume per atom in our tests, it missed measured formation enthalpies by 0.06 eV per atom and volumes by 1.7% on average. Its competing phases and elements may have used any of our builds. Put on one zero, their energies agreed within 0.13 meV per atom in nine of ten, but about one magnetic run in fifty ended in another state."}}, "run_times": {"relaxation_and_ground_state": ["The learned potential PET-MAD, first guess at the structure, which DFT may not use (12 atoms): 13 s on 4 vCPUs (AMD EPYC).", "r²SCAN+rVV10 single point, 2 runs (12 atoms): 9 s (24 k-points) and 16 s (36 k-points, spin-polarised) on 4 vCPUs (AMD EPYC).", "r²SCAN+rVV10 single point (12 atoms, 140 k-points): 10 s on 16 vCPUs (AMD EPYC).", "r²SCAN+rVV10 relaxation (12 atoms, 36 k-points, 8 steps): 14 s on 16 vCPUs (AMD EPYC).", "r²SCAN+rVV10 single point with band energies, 2 runs (12 atoms, 36 k-points): 9 s (bands at 29 k-points) and 16 s (bands at 92 k-points) on 16 vCPUs (AMD EPYC).", "r²SCAN+rVV10+SOC single point with band energies, 2 runs (12 atoms, 24 k-points): 16 s (bands at 15 k-points) and 18 s (with a search for the band edges over many further k-points) on 16 vCPUs (AMD EPYC).", "Together these used 25 vCPU-minutes."]}}